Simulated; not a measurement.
{"formula": "K2TlGaO4", "space_group": "I-4", "property": "orbital make-up of the electronic states", "method": {"name": "r²SCAN, with Löwdin's projections of the states", "program": "our DFT code", "known_error": "In our tests on 61 crystals, our DFT code and VASP agreed within 0.05 eV on a centre and 1 point on a share nine times in ten, but another choice of orbitals often changes a share by 10 to 60% of itself, and typically moves a centre by 0.1 eV, or by 0.3 for an early metal's d and 0.7 for a metal's p."}, "notes": ["Our DFT code projects the states on free atoms' orbitals, made orthogonal by Löwdin's method, and our own script averages over energy, so counts and shares are approximate.", "A shell's centre is the mean energy of the middle 80% of its filled states, over all its element's atoms, and its marks are the means around their 10% and 90% points. Its count includes its share of the bonds, so a formally empty shell has one too.", "What a shell has below the lowest energy that is counted, as in the 2s bands of N, O and F, is left out, so its count can be short.", "Energies are from the valence-band top, and states are counted down to −12 eV, or −17 for K 3p, Tl 6s and Ga 4s. A shell may have gaps between its marks, so its centre is a mean and needn't be a level. Weight in a distant band can pull a mark far out, and the centre too.", "The shares of the highest filled and the lowest empty state are means over any states that are degenerate with them. Those within 0.3 eV can differ, since a flatter band nearby can outweigh that state.", "These states are calculated without spin–orbit coupling, which would split Tl 6p.", "The remaining notes are on the crystal's structure and ground state.", "The gap in r²SCAN is typically 20 to 30% too narrow, by our tests."], "caution": "Some of these results are doubtful; see the notes after them.", "structure": {"cell": {"a": 5.946, "c": 7.631}, "sites": [["K", "2a", 0, 0, 0], ["K", "2c", 0, 0.5, 0.25], ["Tl", "2b", 0, 0, 0.5], ["Ga", "2d", 0, 0.5, 0.75], ["O", "8g", 0.1582, 0.2783, 0.6313]], "relaxed_in": "r²SCAN", "starting_structure": "a calculated one from the Alexandria database"}, "values": {"filled_shells": {"K 3p": {"electrons_per_atom": 5.9, "centre_eV": -11.91, "lower_mark_eV": -12.4, "upper_mark_eV": -11.6}, "Tl 6s": {"electrons_per_atom": 0.8, "centre_eV": -5.03, "lower_mark_eV": -5.6, "upper_mark_eV": -3.1}, "Tl 6p": {"electrons_per_atom": 0.8, "centre_eV": -2.12, "lower_mark_eV": -4.3, "upper_mark_eV": -0.9}, "Ga 4s": {"electrons_per_atom": 0.5, "centre_eV": -4.63, "lower_mark_eV": -6.6, "upper_mark_eV": -3.4}, "Ga 4p": {"electrons_per_atom": 0.8, "centre_eV": -2.45, "lower_mark_eV": -5.5, "upper_mark_eV": -1.5}, "O 2p": {"electrons_per_atom": 5.0, "centre_eV": -1.44, "lower_mark_eV": -4.2, "upper_mark_eV": -0.4}}, "shares_within_0.3_eV_of_the_valence_band_top_percent": {"O 2p": 93, "the rest": 6}, "shares_within_0.3_eV_of_the_conduction_band_bottom_percent": {"O 2p": 33, "Tl 6s": 17, "Ga 4s": 3, "the rest": 46}, "shares_of_the_highest_filled_state_percent": {"O 2p": 94, "the rest": 6}, "shares_of_the_lowest_empty_state_percent": {"O 2p": 30, "Tl 6s": 16, "Ga 4s": 3, "the rest": 51}}, "ground_state": {"method": "r²SCAN", "program": "our DFT code", "energy_above_hull_meV_per_atom": 50, "magnetic_order": "none"}, "notes_on_the_results": {"notes": ["The highest energy at which K 3p holds most of the states is −11.50 eV, and the next band begins 1.55 eV above that.", "The rest of the states lies in shells that aren't named, such as most elements' outer s, or in no orbital, as between the atoms. At the conduction-band bottom it is so large that the named shells are a poor description. Most metals' empty p shells aren't projected on, so their neighbours' counts and shares take in part of that weight."]}, "run_times": {"this_property": ["Our DFT code, r²SCAN single point with density of states (8 atoms, 6×6×6 k-mesh, 13×13×13 k-mesh for the density of states): 31 s on 16 vCPUs (Intel Xeon)."]}}